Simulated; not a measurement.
{"formula": "Ba2Cu12Zn5", "space_group": "R-3m", "property": "optical response and colour of a metal", "method": {"name": "r²SCAN", "program": "dft", "known_error": "In our tests on 21 metals, its reflectance near 633 nm missed the measured one by 4 percentage points in the median, but by 19 to 28 in copper, TiN and AuAl₂, and in an earlier test by 38 in VN."}, "notes": ["The spectrum is that of independent particles, without local fields or spin–orbit coupling. The free electrons' damping isn't calculated, but taken as 0.1 eV. The transitions between bands are smeared by 0.1 eV, and their lifetimes, which would smooth peaks and dips, are left out.", "A reflectance is a flat surface's at normal incidence, and the colour is that of its mirror reflection in daylight. They and ε are means over polarisations. The film is free-standing and has that mean ε, and the sunlight is AM1.5G. The sphere is far smaller than the wavelength, and a value for a range is a mean over photon energy.", "r²SCAN puts the filled d bands of Cu too high, so any transitions from them begin too low, in a true metal by some tenths of an eV.", "The lowest plasmon is taken as the first energy at which ε₁ rises through zero with an ε₂ under 2, or under 5 if that zero is sharp. The strongest peak of energy loss can lie far higher. Over 8 eV ε₁ often grazes zero, so the plasmon can be many eV wide, and another zero could have counted. Its energy hasn't been tested against measurement."], "structure": {"cell": {"a": 8.94, "c": 12.733}, "sites": [["Ba", "6c", 0, 0, 0.3585], ["Cu", "18f", 0.2834, 0, 0], ["Cu", "18h", 0.1569, 0.8431, 0.1753], ["Zn", "6c", 0, 0, 0.0977], ["Zn", "9d", 0.5, 0, 0.5]], "relaxed_in": "r²SCAN", "starting_structure": "a guess, made by putting other elements into a known structure and scaling its cell"}, "values": {"unscreened_plasma_energy_of_free_electrons_eV": 4.38, "least_unscreened_plasma_energy_over_polarisations_eV": 4.14, "polarisation_of_plasmon_and_onset": "along c", "lowest_plasmon_eV": 10.85, "interband_onset_eV": null, "reflectance_percent": {"450 nm": 59, "550 nm": 69, "633 nm": 76, "650 nm": 77}, "permittivity_at_633_nm": {"ε1": -15, "ε2": 12}, "interband_ε2": {"0.5 eV": 128, "0.75 eV": 71, "1 eV": 49, "1.25 eV": 32, "1.5 eV": 22, "2 eV": 11, "3 eV": 7.4, "5 eV": 4.9}, "plasmonic_quality_−ε1/ε2_at_633_nm": 1.3, "colour_CIELAB": {"L*": 87, "a*": 3, "b*": 9, "C*": 9}, "sunlight_absorbed_by_an_opaque_piece_percent": 26, "daylight_through_a_10_nm_film_percent": 35, "width_of_hyperbolic_range_eV": 0.0, "absorption_of_a_small_sphere_in_water_um2_per_um3": {"400 to 700 nm": 23, "700 to 1350 nm": 2.9}, "mean_interband_ε2_from_800_to_2500_nm": 54}, "ground_state": {"method": "r²SCAN", "program": "dft", "energy_above_hull_meV_per_atom": 98, "magnetic_order": "none"}, "notes_on_the_results": {"notes": ["The free electrons' plasma energy is 4.38 eV (4.1 across c and 4.8 along c). The plasmon is given for light polarised along c, where the crystal conducts best. With the transitions between bands, the lowest plasmon lies at 10.85 eV, where that polarisation's ε₁ rises through zero and ε₂, with the free electrons' part, is 1.3.", "For light polarised along c, the ε₂ of the transitions between bands is already over 1 at 0.3 eV, the lowest energy that is looked at, so no onset is given. A clear window, in which it stays under 1 just above the plasmon, is looked for only where the plasmon lies under 5 eV.", "At 633 nm, depending on the polarisation, it reflects 74% across c and 79% along c, a contrast of 4 points by the unrounded values.", "The absorption of a small sphere of it in water has no strong, clear peak between 0.5 and 5 eV, but rises to 103 μm² per μm³ by 5 eV. The sphere's plasmon needs ε₁ near −3.5 and a small ε₂."]}, "run_times": {"this_property": ["r²SCAN single point with independent-particle optics (19 atoms, 200 k-points, 254 bands, k·p interpolation between the k-points): 4.5 min on 4 vCPUs (Intel Xeon)."]}}